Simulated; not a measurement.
{"formula": "Ca6Si5N2", "space_group": "Pmmn", "property": "band gap", "method": {"name": "HSE06, without phonons or spin–orbit coupling", "program": "dft", "known_error": "In our tests HSE06 closed several narrow gaps, of up to 0.3 eV, and an optical one of 0.75 eV. A zero can also be false where the real crystal has a lower symmetry."}, "notes": ["The calculation keeps the crystal's symmetry, so it could miss a gap that needs orbitals or charges to order, or atoms to pair."], "values": {"band_gap_eV": 0.0}, "structure": {"origin_choice": 2, "cell": {"a": 3.789, "b": 16.912, "c": 8.529}, "sites": [["Ca", "2a", 0.25, 0.25, 0.2459], ["Ca", "2b", 0.25, 0.75, 0.1546], ["Ca", "4e", 0.25, 0.0655, 0.8855], ["Ca", "4e", 0.25, 0.6105, 0.4611], ["Si", "2a", 0.25, 0.25, 0.5884], ["Si", "4e", 0.25, 0.0564, 0.2616], ["Si", "4e", 0.25, 0.619, 0.8553], ["N", "4e", 0.25, 0.1666, 0.7074]], "relaxed_in": "r²SCAN", "starting_structure": "a guess, made by putting other elements into a known structure and scaling its cell"}, "ground_state": {"method": "r²SCAN", "program": "dft", "energy_above_hull_meV_per_atom": 44, "band_gap_eV": 0.0, "magnetic_order": "none"}, "run_times": {"this_property": ["HSE06 single point with band energies (26 atoms, 32 k-points, bands at 7 k-points): 46 s on 32 vCPUs (Intel Xeon)."]}}